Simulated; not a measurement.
{"material": "Ti₃Sb on c-BN(001)", "family": "contacts to nitride semiconductors", "design": {"semiconductor": "c-BN", "face": "(001)", "contact": "Ti3Sb"}, "name": "Ti₃Sb on c-BN(001)", "semiconductor": "c-BN", "semiconductor_face": "(001)", "contact": "Ti3Sb", "contact_structure": "relaxed from COD 1531827", "contact_space_group": "Pm-3n", "spin": "none, so any magnetic order is left out", "terminating_element": null, "segregated_element": null, "method": "Periodic cells of alternating semiconductor and contact, each with two interfaces and its own orientation of the contact, which takes the strain. The learned potential PET-MAD chose each cell's endings and arrangement. Our DFT code then relaxed all but the semiconductor's middle in r²SCAN (PAW, 480 eV). A barrier joins r²SCAN's Fermi level to the bulk's HSE06 band edges through the electrostatic potential in that middle, with spin–orbit coupling in the valence edge. It and the interface energy are means of the cell's two interfaces. The interface energy is against the bulk semiconductor and the strained contact, whose strain energy is the learned potential's, at the chemical potentials given, which are in the middle of any range that is left free, and against the pure element for any added atoms. That with no reservoir has each cell at the potentials that favour it least, of those that the two crystals allow. A relaxation has settled once its forces are under 0.12 eV/Å and the next step promises under 0.03 eV, or once they are under 0.35 eV/Å and two steps have gained under 0.03 eV.", "check_against_measurements": {"summary": "This method failed its comparison with measurements on such contacts. Against published electron barriers of 13 contacts on GaN and AlN, it was 1.16 eV off (root mean square), though studies of n-type and p-type layers differ by more than that among themselves. Within one study, the difference between two contacts was 1.00 eV off, which is worse than the 0.42 eV of predicting none. AlGaN₂, BN, most compounds and interface energies are unchecked. That comparison came before the search was made to favour stoichiometric faces, and a rerun of most of its cases was still worse than predicting none. The calculated gaps of GaN and AlN are 3.15 and 5.61 eV, against a measured 3.43 (Liu et al., MRS Proceedings) and 6.02 (Physical Review B 82, 075208, 2010). So these values are this method's, and aren't known to be a real contact's.", "properties": {}}, "notes": ["every interface is clean and at 0 K; the search lets the outer 3 to 4 Å of each crystal mix, which for a reactive metal can take up most or all of the contact, as that may be only 11 Å thick", "the search is short and can miss the lowest arrangement, and the barriers have no image lowering or band bending", "the k-mesh is shifted to leave out the zone's centre, so states at a band's very edge aren't sampled; a negative barrier means that the Fermi level lies in the band, and its size is rough", "VASP supplied the band edges' small steps from the k-mesh to the true extrema, and the spin–orbit shift", "in choosing the cells, any more or less N than a stoichiometric face has was priced at whichever end of the semiconductor's range of chemical potentials favours it least"], "electron_barrier_eV": 3.06, "hole_barrier_eV": 2.72, "hse06_band_gap_eV": 5.78, "interface_energy_J_per_m2": 2.49, "interface_energy_with_no_reservoir_J_per_m2": 2.9, "values_are": "means over the cells", "cells_without_a_result": 0, "barrier_standard_error_eV": 0.19, "barrier_standard_error_is": "from the 0.27 eV by which such a contact's cells usually scatter", "chemical_potentials_against_the_elements_eV": {"B": -1.32, "N": -1.32, "Ti": -0.29, "Sb": -0.87}, "cells": [{"contact_face": "(110)", "contact_strains_percent": [4.2, -1.8], "area_angstrom2": 39.2, "formula": "B55N57Sb8Ti27", "electron_barrier_eV": 2.98, "hole_barrier_eV": 2.8, "interface_energy_J_per_m2": 2.11, "rough_electron_barriers_at_the_semiconductors_upper_and_lower_faces_from_the_field_in_its_middle_eV": [3.06, 2.91], "k_mesh": [6, 4, 1], "largest_force_eV_per_angstrom": 0.307, "relaxation_settled": true, "thickest_mixed_layer_angstrom": 0.0, "contact_atoms": 35, "contact_atoms_over_3.6_angstrom_from_the_semiconductors": 21, "structure_from_the_learned_potential": {"lattice_angstrom": [[5.11, 0.0, 0.0], [0.0, 7.665, 0.0], [0.616, -3.611, 33.247]], "species": ["Ti", "Ti", "Sb", "Sb", "Ti", "Ti", "Ti", "Ti", "Ti", "N", "N", "N", "N", "B", "B", "B", "B", "B", "B", "N", "N", "N", "N", "N", "N", "B", "B", "B", "B", "B", "B", "N", "N", "N", "N", "N", "N", "B", "B", "B", "B", "B", "B", "N", "N", "N", "N", "N", "N", "B", "B", "B", "B", "B", "B", "N", "N", "N", "N", "N", "N", "B", "B", "B", "B", "B", "B", "N", "N", "N", "N", "N", "N", "B", "B", "B", "B", "B", "B", "N", "N", "N", "N", "N", "N", "B", "B", "B", "B", "B", "B", "N", "N", "N", "N", "N", "N", "B", "B", "B", "B", "B", "B", "N", "N", "N", "N", "N", "N", "B", "B", "B", "B", "B", "B", "N", "N", "N", "N", "N", "B", "Ti", "Ti", "Ti", "Ti", "Sb", "Sb", "Ti", "Ti", "Ti", "Ti", "Ti", "Ti", "Sb", "Sb", "Ti", "Ti", "Ti", "Ti", "Ti", "Ti", "Sb", "Sb", "Ti", "Ti", "Ti", "Ti"], "cartesian_positions_angstrom": [[0.029, 7.329, -12.048], [2.558, 5.465, -11.919], [2.555, 0.665, -11.277], [0.009, 4.44, -11.167], [0.299, 1.81, -9.738], [3.905, 6.482, -9.596], [2.513, 3.96, -9.349], [1.349, 6.837, -9.208], [3.089, 1.256, -8.609], [4.818, 0.193, -8.539], [1.334, 2.522, -8.155], [3.77, 5.124, -8.134], [1.303, 5.182, -8.107], [5.096, 5.089, -7.32], [0.126, 2.537, -7.211], [2.542, 5.158, -7.214], [0.294, 7.658, -7.158], [2.408, 2.63, -7.123], [2.165, 7.598, -7.111], [5.094, 3.822, -6.366], [2.602, 1.277, -6.364], [5.094, 6.374, -6.33], [0.053, 1.282, -6.308], [2.538, 3.861, -6.284], [2.532, 6.39, -6.273], [3.832, 6.402, -5.423], [3.86, 1.268, -5.414], [3.835, 3.835, -5.419], [1.258, 3.854, -5.394], [1.246, 6.363, -5.386], [1.281, 1.29, -5.37], [3.84, 2.556, -4.526], [3.837, 0.006, -4.516], [3.831, 5.108, -4.521], [1.28, 0.004, -4.509], [1.285, 2.563, -4.51], [1.261, 5.106, -4.491], [2.56, 0.002, -3.606], [2.563, 2.557, -3.6], [2.559, 5.107, -3.605], [5.11, 0.003, -3.606], [5.112, 2.555, -3.598], [5.097, 5.109, -3.604], [2.555, 1.278, -2.71], [2.555, 3.832, -2.71], [2.555, 6.387, -2.71], [5.11, 1.278, -2.71], [5.11, 3.832, -2.71], [5.11, 6.387, -2.71], [3.832, 6.387, -1.807], [3.832, 1.278, -1.807], [3.832, 3.832, -1.807], [1.278, 6.387, -1.807], [1.278, 1.278, -1.807], [1.278, 3.832, -1.807], [3.832, 7.665, -0.903], [3.832, 2.555, -0.903], [3.832, 5.11, -0.903], [1.278, 7.665, -0.903], [1.278, 2.555, -0.903], [1.278, 5.11, -0.903], [0.0, 5.11, 0.0], [0.0, 0.0, 0.0], [0.0, 2.555, 0.0], [2.555, 5.11, 0.0], [2.555, 0.0, 0.0], [2.555, 2.555, 0.0], [0.0, 6.387, 0.903], [0.0, 1.278, 0.903], [0.0, 3.832, 0.903], [2.555, 6.387, 0.903], [2.555, 1.278, 0.903], [2.555, 3.832, 0.903], [1.278, 3.832, 1.807], [1.278, 6.387, 1.807], [1.278, 1.278, 1.807], [3.832, 3.832, 1.807], [3.832, 6.387, 1.807], [3.832, 1.278, 1.807], [1.278, 5.11, 2.71], [1.278, 7.665, 2.71], [1.278, 2.555, 2.71], [3.832, 5.11, 2.71], [3.832, 7.665, 2.71], [3.832, 2.555, 2.71], [2.559, 2.556, 3.603], [2.56, 5.102, 3.606], [2.56, -0.006, 3.606], [-0.002, 2.553, 3.602], [-0.004, 5.113, 3.6], [-0.003, -0.001, 3.611], [5.102, 3.836, 4.486], [2.557, 3.826, 4.504], [2.563, 6.382, 4.516], [5.111, 6.387, 4.524], [2.569, 1.275, 4.513], [5.116, 1.278, 4.522], [1.258, 3.821, 5.366], [1.286, 6.364, 5.4], [3.845, 3.829, 5.39], [1.297, 1.288, 5.403], [3.832, 6.364, 5.418], [3.839, 1.298, 5.419], [1.25, 5.082, 6.276], [1.285, 2.562, 6.288], [3.851, 2.582, 6.313], [1.304, 0.01, 6.333], [3.803, 5.102, 6.352], [3.849, 0.008, 6.359], [2.58, 7.593, 7.088], [2.488, 4.747, 7.135], [2.555, 2.877, 7.171], [0.032, 2.545, 7.216], [5.089, 5.065, 7.255], [0.017, 0.004, 7.315], [0.063, 3.803, 8.113], [0.082, 1.29, 8.132], [0.141, 6.335, 8.165], [2.545, 7.196, 8.462], [2.631, 2.286, 8.554], [1.585, 6.09, 8.604], [1.858, 3.959, 9.222], [1.56, 1.022, 9.43], [4.349, 2.676, 9.532], [3.645, 5.997, 9.664], [0.504, 4.725, 11.483], [3.405, 0.839, 11.519], [3.09, 3.764, 12.033], [0.787, 1.919, 12.038], [4.481, 6.591, 13.211], [1.936, 6.646, 13.081], [3.189, 1.919, 14.081], [0.61, 3.661, 14.07], [0.644, 0.87, 14.878], [3.165, 4.701, 14.883], [0.614, 5.733, 15.757], [3.196, 7.502, 15.759], [4.458, 2.778, 16.691], [1.908, 2.777, 16.7], [3.184, 5.735, 17.661], [0.626, 7.525, 17.666], [0.625, 4.706, 18.504], [3.185, 0.866, 18.534], [0.636, 1.862, 19.378], [3.177, 3.668, 19.348], [4.473, 6.629, 20.29], [1.89, 6.635, 20.309]]}, "structure_relaxed_in_r2scan": {"lattice_angstrom": [[5.11, 0.0, 0.0], [0.0, 7.665, 0.0], [0.53, -3.606, 33.292]], "species": ["Ti", "Ti", "Sb", "Sb", "Ti", "Ti", "Ti", "Ti", "Ti", "N", "N", "N", "N", "B", "B", "B", "B", "B", "B", "N", "N", "N", "N", "N", "N", "B", "B", "B", "B", "B", "B", "N", "N", "N", "N", "N", "N", "B", "B", "B", "B", "B", "B", "N", "N", "N", "N", "N", "N", "B", "B", "B", "B", "B", "B", "N", "N", "N", "N", "N", "N", "B", "B", "B", "B", "B", "B", "N", "N", "N", "N", "N", "N", "B", "B", "B", "B", "B", "B", "N", "N", "N", "N", "N", "N", "B", "B", "B", "B", "B", "B", "N", "N", "N", "N", "N", "N", "B", "B", "B", "B", "B", "B", "N", "N", "N", "N", "N", "N", "B", "B", "B", "B", "B", "B", "N", "N", "N", "N", "N", "B", "Ti", "Ti", "Ti", "Ti", "Sb", "Sb", "Ti", "Ti", "Ti", "Ti", "Ti", "Ti", "Sb", "Sb", "Ti", "Ti", "Ti", "Ti", "Ti", "Ti", "Sb", "Sb", "Ti", "Ti", "Ti", "Ti"], "cartesian_positions_angstrom": [[0.058, 7.354, -12.079], [2.642, 5.463, -11.959], [2.608, 0.678, -11.277], [0.084, 4.461, -11.196], [0.339, 1.786, -9.769], [3.936, 6.474, -9.598], [2.507, 3.978, -9.326], [1.365, 6.822, -9.212], [3.104, 1.274, -8.612], [4.842, 0.189, -8.556], [1.359, 2.531, -8.181], [3.781, 5.102, -8.141], [1.299, 5.164, -8.11], [5.101, 5.084, -7.319], [0.114, 2.547, -7.251], [2.545, 5.165, -7.228], [0.303, 7.666, -7.181], [2.427, 2.628, -7.111], [2.189, 7.596, -7.119], [5.103, 3.813, -6.365], [2.58, 1.275, -6.358], [5.101, 6.379, -6.33], [0.048, 1.29, -6.328], [2.541, 3.86, -6.286], [2.545, 6.391, -6.28], [3.839, 6.398, -5.436], [3.864, 1.269, -5.436], [3.838, 3.832, -5.433], [1.26, 3.844, -5.408], [1.255, 6.359, -5.4], [1.268, 1.289, -5.387], [3.837, 2.551, -4.526], [3.84, 0.007, -4.523], [3.835, 5.108, -4.518], [1.275, 0.001, -4.509], [1.282, 2.558, -4.508], [1.261, 5.102, -4.499], [2.558, 0.001, -3.615], [2.56, 2.556, -3.61], [2.556, 5.107, -3.615], [5.109, 0.003, -3.609], [5.108, 2.554, -3.61], [5.102, 5.109, -3.607], [2.555, 1.278, -2.71], [2.555, 3.832, -2.71], [2.555, 6.387, -2.71], [5.11, 1.278, -2.71], [5.11, 3.832, -2.71], [5.11, 6.387, -2.71], [3.832, 6.387, -1.807], [3.832, 1.278, -1.807], [3.832, 3.832, -1.807], [1.278, 6.387, -1.807], [1.278, 1.278, -1.807], [1.278, 3.832, -1.807], [3.832, 7.665, -0.903], [3.832, 2.555, -0.903], [3.832, 5.11, -0.903], [1.278, 7.665, -0.903], [1.278, 2.555, -0.903], [1.278, 5.11, -0.903], [0.0, 5.11, 0.0], [0.0, 0.0, 0.0], [0.0, 2.555, 0.0], [2.555, 5.11, 0.0], [2.555, 0.0, 0.0], [2.555, 2.555, 0.0], [0.0, 6.387, 0.903], [0.0, 1.278, 0.903], [0.0, 3.832, 0.903], [2.555, 6.387, 0.903], [2.555, 1.278, 0.903], [2.555, 3.832, 0.903], [1.278, 3.832, 1.807], [1.278, 6.387, 1.807], [1.278, 1.278, 1.807], [3.832, 3.832, 1.807], [3.832, 6.387, 1.807], [3.832, 1.278, 1.807], [1.278, 5.11, 2.71], [1.278, 7.665, 2.71], [1.278, 2.555, 2.71], [3.832, 5.11, 2.71], [3.832, 7.665, 2.71], [3.832, 2.555, 2.71], [2.558, 2.562, 3.612], [2.557, 5.102, 3.611], [2.558, -0.001, 3.617], [-0.002, 2.553, 3.607], [-0.002, 5.11, 3.608], [-0.004, 0.002, 3.622], [5.111, 3.835, 4.492], [2.56, 3.833, 4.512], [2.555, 6.382, 4.518], [5.103, 6.386, 4.528], [2.563, 1.278, 4.513], [5.109, 1.28, 4.523], [1.261, 3.819, 5.391], [1.275, 6.375, 5.415], [3.858, 3.828, 5.404], [1.289, 1.284, 5.416], [3.82, 6.379, 5.435], [3.831, 1.295, 5.433], [1.262, 5.096, 6.29], [1.294, 2.553, 6.294], [3.859, 2.577, 6.309], [1.279, 0.004, 6.332], [3.812, 5.108, 6.344], [3.82, 0.011, 6.377], [2.539, 7.61, 7.125], [2.513, 4.77, 7.135], [2.574, 2.842, 7.164], [0.048, 2.542, 7.248], [5.091, 5.057, 7.266], [-0.003, 0.009, 7.342], [0.064, 3.815, 8.126], [0.091, 1.285, 8.158], [0.101, 6.331, 8.163], [2.47, 7.21, 8.488], [2.662, 2.27, 8.52], [1.508, 6.129, 8.657], [1.857, 3.944, 9.203], [1.585, 1.104, 9.471], [4.36, 2.717, 9.554], [3.59, 6.031, 9.676], [0.533, 4.736, 11.499], [3.46, 0.846, 11.536], [3.129, 3.765, 12.041], [0.826, 1.943, 12.094], [4.483, 6.572, 13.275], [1.948, 6.678, 13.113], [3.18, 1.948, 14.098], [0.573, 3.659, 14.092], [0.63, 0.889, 14.918], [3.14, 4.698, 14.924], [0.584, 5.766, 15.767], [3.186, 7.472, 15.746], [4.436, 2.786, 16.719], [1.877, 2.792, 16.728], [3.147, 5.763, 17.706], [0.612, 7.521, 17.708], [0.593, 4.714, 18.516], [3.168, 0.881, 18.544], [0.619, 1.867, 19.396], [3.142, 3.694, 19.395], [4.452, 6.64, 20.295], [1.866, 6.621, 20.297]]}}, {"contact_face": "(100)", "contact_strains_percent": [-1.8, -1.8], "area_angstrom2": 26.1, "formula": "B40N40Sb6Ti17", "electron_barrier_eV": 3.14, "hole_barrier_eV": 2.64, "interface_energy_J_per_m2": 2.87, "k_mesh": [6, 6, 1], "largest_force_eV_per_angstrom": 0.309, "relaxation_settled": true, "thickest_mixed_layer_angstrom": 0.0, "contact_atoms": 23, "contact_atoms_over_3.6_angstrom_from_the_semiconductors": 15, "structure_from_the_learned_potential": {"lattice_angstrom": [[5.11, 0.0, 0.0], [0.0, 5.11, 0.0], [1.172, -1.363, 33.194]], "species": ["Ti", "Ti", "Sb", "Ti", "Sb", "Ti", "Ti", "N", "N", "B", "B", "B", "B", "N", "N", "N", "N", "B", "B", "B", "B", "N", "N", "N", "N", "B", "B", "B", "B", "N", "N", "N", "N", "B", "B", "B", "B", "N", "N", "N", "N", "B", "B", "B", "B", "N", "N", "N", "N", "B", "B", "B", "B", "N", "N", "N", "N", "B", "B", "B", "B", "N", "N", "N", "N", "B", "B", "B", "B", "N", "N", "N", "N", "B", "B", "B", "B", "N", "N", "N", "N", "B", "B", "B", "B", "N", "N", "Ti", "Ti", "Sb", "Ti", "Sb", "Ti", "Ti", "Ti", "Ti", "Sb", "Ti", "Ti", "Sb", "Ti", "Ti", "Ti"], "cartesian_positions_angstrom": [[3.954, 2.542, -11.815], [1.373, 2.545, -11.789], [0.093, 5.098, -11.768], [2.632, 5.11, -10.044], [2.718, 2.557, -9.35], [0.095, 1.291, -9.264], [0.1, 3.807, -9.258], [3.891, 0.002, -8.152], [1.286, 0.002, -8.15], [2.572, 5.114, -7.306], [0.013, 0.003, -7.21], [0.348, 2.558, -7.109], [2.151, 2.56, -7.09], [2.546, 1.274, -6.34], [2.548, 3.845, -6.34], [0.008, 1.282, -6.295], [0.004, 3.835, -6.294], [3.827, 1.29, -5.43], [3.826, 3.822, -5.426], [1.285, 1.263, -5.381], [1.284, 3.858, -5.385], [3.826, 5.113, -4.524], [3.828, 2.554, -4.521], [1.286, 2.562, -4.512], [1.279, 0.003, -4.492], [2.56, 2.555, -3.604], [2.562, 0.0, -3.602], [5.11, 2.555, -3.61], [5.102, 0.001, -3.605], [2.555, 3.832, -2.71], [2.555, 1.278, -2.71], [5.11, 3.832, -2.71], [5.11, 1.278, -2.71], [3.832, 1.278, -1.807], [3.832, 3.832, -1.807], [1.278, 1.278, -1.807], [1.278, 3.832, -1.807], [3.832, 2.555, -0.903], [3.832, 5.11, -0.903], [1.278, 2.555, -0.903], [1.278, 5.11, -0.903], [0.0, 0.0, 0.0], [0.0, 2.555, 0.0], [2.555, 0.0, 0.0], [2.555, 2.555, 0.0], [0.0, 1.278, 0.903], [0.0, 3.832, 0.903], [2.555, 1.278, 0.903], [2.555, 3.832, 0.903], [1.278, 3.832, 1.807], [1.278, 1.278, 1.807], [3.832, 3.832, 1.807], [3.832, 1.278, 1.807], [1.278, 5.11, 2.71], [1.278, 2.555, 2.71], [3.832, 5.11, 2.71], [3.832, 2.555, 2.71], [2.555, 2.555, 3.607], [2.556, 0.001, 3.61], [0.002, 2.557, 3.607], [0.0, 0.003, 3.608], [5.114, 3.832, 4.508], [0.002, 1.282, 4.513], [2.556, 3.829, 4.51], [2.556, 1.282, 4.515], [1.28, 3.828, 5.406], [3.836, 3.825, 5.402], [3.835, 1.288, 5.41], [1.279, 1.283, 5.413], [3.834, 5.107, 6.292], [1.278, 5.103, 6.312], [1.281, 2.561, 6.321], [3.838, 2.561, 6.328], [2.577, 5.104, 7.183], [5.09, 5.107, 7.185], [2.546, 2.565, 7.229], [0.02, 2.565, 7.229], [2.554, 1.273, 8.092], [5.112, 1.276, 8.095], [5.102, 3.843, 8.143], [2.561, 3.842, 8.14], [1.279, 4.237, 8.898], [1.278, 0.926, 8.907], [3.833, 1.266, 9.006], [3.83, 3.818, 9.105], [3.834, 2.497, 9.953], [3.835, 5.106, 9.948], [2.536, 1.182, 11.06], [0.01, 1.186, 11.065], [1.277, 3.673, 11.151], [3.831, 3.76, 11.846], [3.822, 1.185, 13.572], [1.265, 5.018, 13.593], [1.267, 2.436, 13.62], [3.823, 3.739, 14.825], [2.556, 1.187, 16.17], [1.266, 3.74, 16.192], [5.087, 1.184, 16.172], [3.823, 3.74, 17.498], [3.819, 1.184, 18.805], [1.265, 2.472, 18.827], [1.263, 5.004, 18.828], [3.822, 3.739, 20.172]]}, "structure_relaxed_in_r2scan": {"lattice_angstrom": [[5.11, 0.0, 0.0], [0.0, 5.11, 0.0], [1.039, -1.481, 33.149]], "species": ["Ti", "Ti", "Sb", "Ti", "Sb", "Ti", "Ti", "N", "N", "B", "B", "B", "B", "N", "N", "N", "N", "B", "B", "B", "B", "N", "N", "N", "N", "B", "B", "B", "B", "N", "N", "N", "N", "B", "B", "B", "B", "N", "N", "N", "N", "B", "B", "B", "B", "N", "N", "N", "N", "B", "B", "B", "B", "N", "N", "N", "N", "B", "B", "B", "B", "N", "N", "N", "N", "B", "B", "B", "B", "N", "N", "N", "N", "B", "B", "B", "B", "N", "N", "N", "N", "B", "B", "B", "B", "N", "N", "Ti", "Ti", "Sb", "Ti", "Sb", "Ti", "Ti", "Ti", "Ti", "Sb", "Ti", "Ti", "Sb", "Ti", "Ti", "Ti"], "cartesian_positions_angstrom": [[4.053, 2.549, -11.753], [1.458, 2.546, -11.759], [0.184, 5.104, -11.746], [2.806, 5.112, -10.062], [2.808, 2.556, -9.33], [0.212, 1.301, -9.225], [0.213, 3.808, -9.224], [3.926, 0.0, -8.155], [1.324, 0.0, -8.139], [2.599, 5.11, -7.3], [0.021, 0.001, -7.204], [0.299, 2.556, -7.113], [2.191, 2.557, -7.129], [2.545, 1.273, -6.348], [2.547, 3.839, -6.346], [0.014, 1.274, -6.294], [0.013, 3.838, -6.293], [3.829, 1.294, -5.442], [3.83, 3.821, -5.438], [1.285, 1.256, -5.392], [1.285, 3.855, -5.393], [3.824, 5.114, -4.526], [3.83, 2.556, -4.523], [1.289, 2.556, -4.509], [1.284, -0.001, -4.495], [2.562, 2.555, -3.608], [2.559, 0.0, -3.606], [5.11, 2.555, -3.613], [5.107, -0.0, -3.612], [2.555, 3.832, -2.71], [2.555, 1.278, -2.71], [5.11, 3.832, -2.71], [5.11, 1.278, -2.71], [3.832, 1.278, -1.807], [3.832, 3.832, -1.807], [1.278, 1.278, -1.807], [1.278, 3.832, -1.807], [3.832, 2.555, -0.903], [3.832, 5.11, -0.903], [1.278, 2.555, -0.903], [1.278, 5.11, -0.903], [0.0, 0.0, 0.0], [0.0, 2.555, 0.0], [2.555, 0.0, 0.0], [2.555, 2.555, 0.0], [0.0, 1.278, 0.903], [0.0, 3.832, 0.903], [2.555, 1.278, 0.903], [2.555, 3.832, 0.903], [1.278, 3.832, 1.807], [1.278, 1.278, 1.807], [3.832, 3.832, 1.807], [3.832, 1.278, 1.807], [1.278, 5.11, 2.71], [1.278, 2.555, 2.71], [3.832, 5.11, 2.71], [3.832, 2.555, 2.71], [2.554, 2.55, 3.611], [2.555, -0.006, 3.614], [0.001, 2.552, 3.612], [0.0, -0.004, 3.612], [5.102, 3.827, 4.512], [-0.002, 1.275, 4.514], [2.559, 3.824, 4.512], [2.556, 1.276, 4.516], [1.276, 3.82, 5.407], [3.83, 3.819, 5.422], [3.833, 1.279, 5.422], [1.276, 1.274, 5.419], [3.83, 5.101, 6.304], [1.28, 5.091, 6.308], [1.282, 2.555, 6.321], [3.828, 2.555, 6.34], [2.572, 5.098, 7.2], [5.092, 5.097, 7.196], [2.536, 2.558, 7.244], [0.018, 2.551, 7.236], [2.553, 1.263, 8.094], [5.102, 1.262, 8.098], [5.107, 3.83, 8.155], [2.56, 3.837, 8.156], [1.279, 4.192, 8.941], [1.275, 0.974, 8.92], [3.827, 1.251, 9.009], [3.831, 3.787, 9.111], [3.832, 2.458, 9.96], [3.832, 5.062, 9.95], [2.529, 1.067, 11.028], [0.021, 1.068, 11.034], [1.274, 3.581, 11.138], [3.829, 3.587, 11.867], [3.835, 1.104, 13.553], [1.279, 4.938, 13.561], [1.283, 2.342, 13.566], [3.81, 3.654, 14.822], [2.559, 1.101, 16.095], [1.251, 3.656, 16.171], [5.059, 1.105, 16.16], [3.804, 3.655, 17.478], [3.792, 1.098, 18.785], [1.234, 2.399, 18.799], [1.239, 4.899, 18.859], [3.783, 3.65, 20.133]]}}], "notes_on_the_results": {"notes": ["the search could add or remove atoms at the chemical potentials given, as if from a reservoir, and the interface energy includes what that gained; had the two crystals been their only source, with pure elements left over, the same cells would give 2.90 J/m², or less if those elements reacted in turn"]}, "run_times": ["structure search with the learned potential PET-MAD, 2 runs (103 to 147 atoms): 593 to 816 s each on 16 vCPUs (AMD EPYC).", "r²SCAN relaxation in our DFT code, 2 runs (103 to 147 atoms): 287 to 595 s each on 16 vCPUs (Intel Xeon).", "r²SCAN single point in our DFT code (147 atoms): 1,070 s on 16 vCPUs (Intel Xeon).", "r²SCAN single point in our DFT code (103 atoms): 124 s on 16 vCPUs (Intel Xeon)."]}